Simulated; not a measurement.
{"formula": "Tl4CaMn3F12", "space_group": "Im-3m", "property": "band gap", "method": {"name": "HSE06, without phonons or spin–orbit coupling, but for the values that name the coupling", "program": "dft", "known_error": "In our tests on 44 magnetic insulators of 3d metals, HSE06 missed the measured gap, mostly an edge of absorption, by 0.7 eV on average, and was usually too wide."}, "notes": ["Excitations within a partly filled d shell can absorb light far below this gap.", "That is with the moments along c, and is only an estimate, since a magnet's band edges may be other states in the two methods.", "The remaining notes are on the crystal's structure and ground state.", "r²SCAN+U can choose the wrong magnetic order, or give one to a crystal that really has none."], "caution": "The crystal's structure or ground state is in some doubt; see the notes after the results.", "structure": {"cell": {"a": 8.585}, "sites": [["Tl", "8c", 0.25, 0.25, 0.25], ["Ca", "2a", 0, 0, 0], ["Mn", "6b", 0, 0.5, 0.5], ["F", "12d", 0.25, 0, 0.5], ["F", "12e", 0.2579, 0, 0]], "relaxed_in": "r²SCAN+U (U = 1.7 eV on Mn)", "starting_structure": "a calculated one from the Alexandria database"}, "values": {"band_gap_eV": 4.06, "gap_type": null, "least_direct_gap_eV": null, "band_gap_with_spin_orbit_eV": 3.84, "sizes_of_the_largest_moments_within_atomic_spheres_μB": {"Mn": 4.23}}, "ground_state": {"method": "r²SCAN+U", "program": "dft", "energy_above_hull_meV_per_atom": 12, "band_gap_eV": 3.06, "band_gap_with_spin_orbit_eV": 2.84, "magnetic_order": "antiferromagnetic"}, "notes_on_the_results": {"notes": ["Whether the gap is direct is left open, since the calculated cell, of 40 atoms, is nearly 8 copies of a smaller one, whose bands it folds together.", "The gap with spin–orbit coupling is HSE06's, less the 0.22 eV that the coupling takes from the gap in r²SCAN+U on this structure.", "The remaining notes are on the crystal's structure and ground state.", "The ground state's band edges weren't searched for again with spin–orbit coupling, so its gap with that may be too wide."]}, "run_times": {"this_property": ["HSE06 single point with band energies (40 atoms, 3×3×3 k-mesh, bands at 3 k-points, spin-polarised): 92 s on 32 vCPUs (Intel Xeon)."]}}